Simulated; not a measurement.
{"material": "amorphous SiO₂/largely crystalline HfO₂ with an oxide layer of 75% Ga and 25% Sc", "family": "dipole layers between amorphous silica and largely crystalline hafnia", "design": {"dopant": "Sc", "codopant": "Ga", "share": 75}, "added_cations_1e14_per_cm2": {"Ga": 5.44, "Sc": 1.81}, "method": "Learned potentials made this structure. NEP89 quenched the two films, and PET-MAD relaxed them, and then, with every mass set to 25 u, melted the middle of the stack at 5000 K, held it at 3200 K for 4.5 ps, cooled it to 1400 K in 9 ps and then to 100 K, and relaxed it. r²SCAN at 500 eV (PAW, Γ point, dipole correction) then relaxed it for up to 12 steps, towards 0.12 eV/Å. Atoms tagged 0 stayed where the potentials put them, and those tagged 2 moved as one body. The undoped stacks' and crystalline oxides' values were calculated beforehand in the DFT code, with the same PAW files. A threshold shift is the vacuum step of a blank, which is the same stack with a layer of HfO₂, less this stack's.", "check_against_measurements": "This method missed its check: for six elements, differences between mean shifts were 0.32 V off, where 0.25 was allowed and predicting no change gives 0.44. That supports a large change's direction, and not its size. The other quantities are unchecked. No measured shift was compared for Ga. Measured with Sc alone, in other stacks: −0.05 V for a whole film of its oxide, with fixed charge taken out (Adachi et al., ECS Transactions 11(4), 157, 2007).", "limits": "There is no silicon channel, gate metal or fixed charge, and the layer was put at the interface by hand. The potentials have no explicit long-range electrostatics. PET-MAD's energies favour large dipoles more than r²SCAN's do, so it probably exaggerates differences between layers. The slab's free faces can set its gap. The melt's height is fixed by an assumed volume for each oxide, which the added thickness mostly repeats.", "note": "This is one small glass. Its step scatters from glass to glass by 0.6 to 1.2 V, depending on the layer, so only the mean of many is a prediction. A state's shares are as the DFT code divides it among the atoms, and another division would give other shares.", "zero_of_the_shifts": "The blank only adds HfO₂ to HfO₂, which should shift nothing, yet its vacuum step lies 0.26 ± 0.05 V from that of the stack with no layer, for an unknown cause. So the zero of these shifts is unsure by about that much, and those from the blank were mostly more negative than the measured ones.", "threshold_shift_of_all_cells_V": {"mean": 0.043, "standard_error": 0.068, "cells": 127, "mean_from_the_stack_with_no_layer": 0.308}, "r2SCAN": {"vacuum_step_hafnia_less_silica_eV": -1.092, "slab_gap_eV": 3.585, "highest_filled_state_shares": {"O": 0.93, "Si": 0.0, "Hf": 0.07, "Ga": 0.0, "Sc": 0.0}, "lowest_empty_state_shares": {"O": 0.54, "Si": 0.02, "Hf": 0.08, "Ga": 0.3, "Sc": 0.06}, "threshold_shift_V": 0.638, "largest_force_left_eV_per_angstrom": 0.114, "dopants": {"Ga": {"effective_coordination_number": 3.92, "oxygen_bond_angstrom": 1.869, "share_of_its_oxygens_on_Si": 0.41, "share_of_its_oxygens_on_Hf": 0.41}, "Sc": {"effective_coordination_number": 4.43, "oxygen_bond_angstrom": 2.064, "share_of_its_oxygens_on_Si": 0.4, "share_of_its_oxygens_on_Hf": 0.4}}, "Si_O_Si_bridges": 42, "oxygens_on_one_Si": 12, "O_O_bonds": 0}, "structure_from_the_learned_potentials": {"cell_angstrom": [10.5, 10.5, 29.0], "elements": "O O Si Si Si O O O Si O O Si O O Si O Si O Si Si O O O O O Si O Si O O O O Si O Si Si O O Si O O O O Si O O O O O O Si O O Si O O O O O O Si O Si O Si Si O O O Si Si O O O O O O O Hf O O Hf O Hf O Hf Hf O Hf O Hf Hf O O Hf O O O Hf O O O O O O Hf O O Hf O O Hf O O Hf O Hf O Hf O Hf Hf Hf O Hf O Hf O O O Hf O O O O O O O O O Hf O O Hf O O Ga Ga O O O O Ga O Ga Ga Sc O Sc O O O Ga O", "tags": "11100011100110011011101000011110000000100010011110101111001111101011100022111121112122111221121122212221122111211111211112212211121212112211111211111111111111111111", "positions_angstrom": [[3.545, 1.204, 10.29], [9.038, 0.678, 10.877], [1.18, 6.426, 11.35], [5.177, 0.056, 6.971], [10.236, 8.836, 7.357], [8.065, 0.122, 8.67], [1.023, 8.001, 11.556], [1.594, 10.114, 10.332], [5.468, 3.888, 12.399], [1.141, 4.42, 7.75], [4.697, 5.555, 5.79], [2.34, 6.145, 14.091], [6.639, 2.769, 12.323], [2.021, 5.082, 5.386], [1.091, 3.98, 6.184], [1.733, 9.905, 13.01], [2.745, 3.24, 13.859], [6.965, 6.523, 6.934], [9.003, 9.97, 9.819], [4.798, 4.014, 9.421], [1.574, 6.325, 9.779], [5.476, 10.496, 8.534], [8.074, 6.634, 9.342], [4.266, 1.364, 6.572], [8.49, 2.088, 6.941], [3.159, 6.142, 5.916], [2.283, 10.496, 5.6], [5.074, 0.956, 9.799], [2.294, 5.985, 12.454], [0.98, 2.065, 10.54], [7.708, 6.449, 11.904], [9.384, 10.019, 6.561], [2.674, 8.983, 6.114], [4.204, 9.258, 6.692], [2.622, 1.268, 6.584], [8.585, 3.684, 6.597], [8.774, 4.814, 7.778], [2.877, 6.382, 7.503], [2.028, 1.05, 9.777], [6.706, 0.15, 6.365], [2.934, 7.616, 5.232], [1.292, 8.655, 6.946], [2.562, 4.999, 19.868], [8.154, 0.487, 7.092], [1.854, 2.555, 6.006], [8.345, 8.79, 10.729], [3.218, 4.361, 9.19], [4.105, 3.221, 12.988], [5.209, 4.544, 10.908], [9.471, 7.399, 7.164], [2.057, 9.219, 11.577], [7.084, 4.106, 6.007], [5.94, 7.88, 10.377], [0.328, 2.336, 12.035], [2.574, 3.238, 17.882], [5.719, 0.056, 11.041], [10.009, 3.853, 5.751], [5.543, 4.683, 8.154], [2.755, 2.096, 14.982], [10.335, 5.617, 11.438], [7.506, 7.443, 10.573], [3.633, 8.866, 11.382], [0.302, 10.174, 13.757], [2.164, 1.002, 8.144], [5.25, 8.993, 11.387], [2.068, 5.464, 8.567], [9.593, 9.099, 13.583], [5.452, 2.482, 9.414], [7.408, 2.922, 15.364], [8.352, 6.4, 7.796], [6.032, 5.204, 6.68], [10.206, 9.215, 8.937], [9.432, 3.32, 22.123], [1.926, 10.18, 21.504], [2.339, 1.578, 19.911], [1.488, 3.095, 12.833], [2.494, 4.633, 14.668], [6.801, 7.505, 14.889], [3.368, 8.581, 21.953], [9.768, 7.234, 18.81], [5.119, 3.738, 18.729], [8.438, 8.605, 18.078], [10.01, 8.664, 23.768], [5.997, 3.56, 20.934], [1.956, 1.585, 23.429], [3.137, 1.544, 21.766], [5.036, 7.146, 15.91], [7.285, 6.716, 18.273], [8.734, 5.327, 18.568], [4.185, 3.362, 21.919], [8.743, 1.401, 21.919], [0.724, 0.105, 19.81], [9.478, 5.284, 16.666], [6.867, 4.736, 22.664], [6.036, 0.033, 20.799], [4.954, 1.742, 20.267], [9.822, 7.014, 21.882], [7.269, 7.727, 23.694], [5.994, 6.6, 22.743], [8.996, 8.122, 16.104], [9.937, 10.155, 21.628], [1.561, 3.536, 21.63], [2.037, 8.632, 23.583], [6.87, 2.195, 22.023], [8.113, 3.386, 17.854], [0.683, 6.907, 23.343], [1.78, 6.796, 21.644], [1.423, 8.877, 19.011], [5.81, 7.275, 19.755], [0.617, 10.439, 15.313], [1.949, 5.011, 23.652], [3.368, 8.933, 18.136], [4.335, 8.873, 16.407], [7.585, 1.135, 19.902], [8.782, 1.494, 18.427], [10.401, 2.681, 15.636], [8.776, 5.224, 21.884], [7.779, 4.501, 20.192], [1.16, 3.272, 19.532], [0.378, 1.761, 18.125], [1.232, 6.836, 19.49], [3.08, 5.157, 21.944], [0.568, 3.369, 23.324], [5.121, 5.647, 20.879], [8.439, 8.523, 22.289], [9.952, 1.404, 23.611], [3.589, 5.045, 18.017], [10.457, 4.95, 19.656], [7.925, 0.2, 17.071], [7.436, 10.317, 22.287], [4.1, 1.615, 18.397], [9.973, 5.194, 23.664], [2.688, 0.381, 17.53], [5.453, 8.372, 21.506], [7.477, 6.933, 21.221], [10.095, 1.866, 20.286], [3.998, 6.747, 23.004], [4.364, 0.004, 22.191], [1.016, 6.852, 14.693], [3.443, 7.868, 20.036], [1.348, 1.505, 16.239], [4.613, 10.151, 19.092], [4.678, 7.005, 18.057], [0.744, 10.254, 23.217], [9.02, 5.257, 14.221], [2.126, 6.484, 17.785], [6.946, 1.12, 15.775], [6.337, 6.814, 13.176], [3.693, 6.932, 14.515], [6.989, 9.002, 19.497], [5.856, 8.536, 12.799], [5.491, 1.728, 16.87], [8.094, 8.985, 14.648], [10.295, 1.092, 13.02], [9.055, 3.813, 15.499], [9.015, 5.002, 12.411], [8.04, 1.402, 12.411], [9.371, 3.152, 12.092], [6.208, 3.629, 16.935], [4.907, 5.078, 16.418], [5.835, 5.121, 13.4], [9.568, 10.032, 18.862], [9.891, 6.591, 15.396], [7.372, 0.174, 14.269]]}, "structure_after_r2SCAN": {"cell_angstrom": [10.5, 10.5, 29.0], "elements": "O O Si Si Si O O O Si O O Si O O Si O Si O Si Si O O O O O Si O Si O O O O Si O Si Si O O Si O O O O Si O O O O O O Si O O Si O O O O O O Si O Si O Si Si O O O Si Si O O O O O O O Hf O O Hf O Hf O Hf Hf O Hf O Hf Hf O O Hf O O O Hf O O O O O O Hf O O Hf O O Hf O O Hf O Hf O Hf O Hf Hf Hf O Hf O Hf O O O Hf O O O O O O O O O Hf O O Hf O O Ga Ga O O O O Ga O Ga Ga Sc O Sc O O O Ga O", "tags": "11100011100110011011101000011110000000100010011110101111001111101011100022111121112122111221121122212221122111211111211112212211121212112211111211111111111111111111", "positions_angstrom": [[3.58, 1.222, 10.288], [9.148, 0.754, 10.852], [1.351, 6.52, 11.345], [5.177, 0.056, 6.971], [10.236, 8.836, 7.357], [8.065, 0.122, 8.67], [1.13, 8.087, 11.528], [1.56, 10.232, 10.344], [5.687, 3.982, 12.336], [1.141, 4.42, 7.75], [4.697, 5.555, 5.79], [2.694, 6.335, 13.97], [6.845, 2.86, 12.252], [2.021, 5.082, 5.386], [1.091, 3.98, 6.184], [2.008, 9.988, 12.959], [3.004, 3.41, 13.817], [6.965, 6.523, 6.934], [9.049, 10.029, 9.819], [4.82, 4.044, 9.434], [1.568, 6.366, 9.744], [5.476, 10.496, 8.534], [8.152, 6.662, 9.348], [4.266, 1.364, 6.572], [8.49, 2.088, 6.941], [3.159, 6.142, 5.916], [2.283, 10.496, 5.6], [5.106, 0.977, 9.793], [2.602, 6.158, 12.336], [1.101, 2.231, 10.531], [7.881, 6.557, 11.922], [9.384, 10.019, 6.561], [2.674, 8.983, 6.114], [4.204, 9.258, 6.692], [2.622, 1.268, 6.584], [8.585, 3.684, 6.597], [8.774, 4.814, 7.778], [2.877, 6.382, 7.503], [2.064, 1.137, 9.771], [6.706, 0.15, 6.365], [2.934, 7.616, 5.232], [1.292, 8.655, 6.946], [3.226, 5.466, 19.842], [8.154, 0.487, 7.092], [1.854, 2.555, 6.006], [8.41, 8.867, 10.762], [3.23, 4.387, 9.232], [4.337, 3.309, 12.931], [5.342, 4.627, 10.864], [9.471, 7.399, 7.164], [2.166, 9.301, 11.5], [7.084, 4.106, 6.007], [6.048, 7.902, 10.365], [0.541, 2.498, 12.056], [3.347, 3.706, 17.92], [5.77, 0.088, 11.012], [10.009, 3.853, 5.751], [5.543, 4.683, 8.154], [3.056, 2.286, 14.974], [10.569, 5.663, 11.618], [7.618, 7.5, 10.571], [3.701, 8.901, 11.171], [0.603, 10.301, 13.719], [2.164, 1.002, 8.144], [5.31, 9.029, 11.321], [2.068, 5.464, 8.567], [9.896, 9.232, 13.528], [5.463, 2.51, 9.424], [7.872, 3.179, 15.26], [8.352, 6.4, 7.796], [6.032, 5.204, 6.68], [10.206, 9.215, 8.937], [10.205, 3.764, 22.053], [2.699, 10.625, 21.434], [3.062, 2.075, 19.876], [1.72, 3.232, 12.842], [2.799, 4.829, 14.575], [7.119, 7.74, 14.769], [4.141, 9.025, 21.883], [10.456, 7.652, 18.704], [5.929, 4.287, 18.689], [9.148, 9.051, 17.997], [10.783, 9.109, 23.698], [6.746, 4.007, 20.823], [2.729, 2.03, 23.359], [3.91, 1.989, 21.696], [5.362, 7.542, 15.788], [7.986, 7.141, 18.255], [9.392, 5.763, 18.496], [4.958, 3.807, 21.849], [9.516, 1.846, 21.849], [1.55, 0.57, 19.63], [10.232, 5.586, 16.64], [7.64, 5.181, 22.594], [6.808, 0.485, 20.743], [5.67, 2.162, 20.123], [10.596, 7.459, 21.812], [8.042, 8.172, 23.624], [6.767, 7.045, 22.673], [9.372, 8.368, 16.032], [10.71, 10.6, 21.558], [2.334, 3.981, 21.56], [2.81, 9.077, 23.513], [7.6, 2.6, 21.875], [8.714, 3.822, 17.642], [1.456, 7.351, 23.273], [2.553, 7.24, 21.574], [2.093, 9.168, 19.251], [6.526, 7.744, 19.679], [0.952, 10.555, 15.277], [2.722, 5.456, 23.582], [3.919, 9.168, 18.14], [4.545, 9.224, 16.255], [8.357, 1.544, 19.799], [9.486, 1.936, 18.301], [10.693, 2.72, 15.614], [9.549, 5.668, 21.814], [8.532, 4.88, 20.112], [1.86, 3.736, 19.483], [1.045, 2.428, 18.029], [1.846, 7.188, 19.513], [3.853, 5.601, 21.874], [1.341, 3.813, 23.254], [5.879, 6.092, 20.798], [9.212, 8.968, 22.219], [10.725, 1.848, 23.541], [4.338, 5.474, 18.079], [11.101, 5.388, 19.666], [8.499, 0.607, 17.046], [8.209, 10.762, 22.217], [4.668, 1.906, 18.359], [10.746, 5.639, 23.594], [2.975, 0.659, 17.75], [6.226, 8.816, 21.436], [8.246, 7.376, 21.149], [10.85, 2.254, 20.209], [4.771, 7.192, 22.934], [5.137, 0.449, 22.121], [1.414, 7.116, 14.565], [4.32, 8.242, 20.01], [1.705, 1.622, 16.187], [5.237, 10.519, 18.943], [5.439, 7.503, 17.928], [1.517, 10.698, 23.147], [9.318, 5.48, 14.307], [2.912, 7.049, 17.833], [7.45, 1.423, 15.758], [6.461, 6.927, 13.138], [4.073, 7.084, 14.385], [7.751, 9.463, 19.44], [5.835, 8.594, 12.771], [5.982, 2.101, 16.814], [8.412, 9.167, 14.582], [10.566, 1.201, 12.983], [9.527, 4.066, 15.632], [9.165, 5.132, 12.507], [8.288, 1.559, 12.423], [9.574, 3.281, 12.182], [6.728, 4.013, 16.786], [5.405, 5.472, 16.337], [6.106, 5.191, 13.342], [10.43, 10.53, 18.54], [10.303, 6.86, 15.288], [7.711, 0.369, 14.274]]}, "run_times": ["melt and quench of 2 cells with the learned potential PET-MAD, 64 runs (164 atoms): 2,055 to 5,384 s each on 4 vCPUs (AMD EPYC, Intel Xeon).", "r²SCAN relaxation, 128 runs (164 atoms): 103 to 858 s each on 16 vCPUs (AMD EPYC, Intel Xeon).", "HSE06 single point, 4 runs (164 atoms): 388 to 704 s each on 16 vCPUs (AMD EPYC, Intel Xeon)."]}